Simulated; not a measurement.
{"material": "amorphous Zr₉₀Al₁₀ oxide", "family": "amorphous high-κ oxides", "design": {"base": "Zr", "second": "Al", "second_percent": 10, "third": null, "third_percent": 0, "fourth": null, "fourth_percent": 0, "nitrogen": 0}, "nominal_atomic_percent": {"Al": 3.39, "O": 66.1, "Zr": 30.51}, "method": "One cell of this glass, which learned potentials quenched from the melt and DFT then relaxed. One cell's values scatter about the glass's. Springs kept the hot anions from pairing. So fast a quench leaves more disorder than a real glass has, and the composition may really crystallise or unmix. VASP then calculated the cells in r²SCAN+rVV10 at one k-point, without spin. A cell counts as relaxed if no force is over 0.15 eV/Å. A learned potential proposes how the ions follow a strain or a field, and directions in which it slides are pinned. That can leave one cell's modulus a fifth too high. The moduli are Voigt's averages, an upper bound. Neighbours are counted within 1.32 times the cation's usual distance to its three nearest anions, and their means are over the cations. The mean bond length averages each kind of bond's median. The formation energy is from the elements' crystals and molecules, whose runs had their own cutoff and k-meshes, with no correction. The electrons' responses are plain r²SCAN's. The spectrum is of independent electrons on a finer mesh, with the empty bands raised by HSE06's shift. Tauc's line is fitted where α is 30,000 to 200,000 per cm, and no gap is given where it ends well below the cells' lowest transitions. The index is at 633 nm, from ε∞ in a finite field, with that spectrum's dispersion.", "check_against_measurements": {"summary": "Against measurements on dense films and bulk glasses of oxides and oxynitrides, this method's mean error, and its root-mean-square error in a change, were: density 1% low and 5% (45 cases); Young's modulus 18% low and 21% (29 cases); index 1% high and 3% (34 cases); dielectric constant κ 3% low and 37% (76 cases); Tauc gap 13% low and 23% (31 cases, and 1 with no value). Over amorphous materials of all sorts, they were 1% high and 2% for 50 bond lengths, and 1% high and 13% for 53 coordination numbers. No formation energy or thermal conductivity was compared.", "properties": {"density": {"bar": "met", "least_change_taken_as_resolved": "12%"}, "Young's modulus": {"bar": "missed, with an error in a change of 21% (23% among films), against a bar of 11% and 64% for predicting no change", "least_change_taken_as_resolved": "26%"}, "refractive index": {"bar": "missed, with an error in a change of 4.1% among films, against a bar of 3.5% and 19% for predicting no change", "least_change_taken_as_resolved": "7%"}, "dielectric constant κ": {"bar": "missed, with an error in a change of 37% (45% among films), against a bar of 15% and 90% for predicting no change", "least_change_taken_as_resolved": "57%"}, "Tauc gap": {"bar": "missed, with an error in a change of 23%, against a bar of 9% and 39% for predicting no change", "least_change_taken_as_resolved": "26%"}, "mean bond length": {"bar": "missed, with an error in a change of 2.7% among films, against a bar of 2% and 22% for predicting no change", "least_change_taken_as_resolved": "4%"}, "mean coordination number": {"bar": "missed, with an error in a change of 13% (15% among films), against a bar of 10% and 69% for predicting no change", "least_change_taken_as_resolved": "17%"}}}, "known_limit": "In the comparison with measurements, five of nine films with much La or Zr had a calculated κ of 1.6 to 1.8 times the measured one, though two of LaLuO₃ had a third too little. So a rise in κ that comes from adding either may not be real.", "atoms_in_the_cell": {"Al": 4, "O": 66, "Zr": 30}, "density_g_per_cm3": 5.011, "youngs_modulus_gpa": 108.778, "mean_coordination": 6.0, "mean_bond_length_angstrom": 2.091, "formation_energy_ev_per_atom": -3.59, "static_dielectric_constant": 19.168, "refractive_index": 2.098, "tauc_gap_ev": 5.295, "bulk_modulus_gpa": 111.335, "shear_modulus_gpa": 40.675, "electronic_dielectric_constant": 4.258, "hse06_gap_between_levels_at_gamma_ev": 5.166, "failures": [], "structure_from_the_learned_potential": {"cubic_cell_side_angstrom": 10.899, "positions_angstrom": {"Al": [[6.016, 2.99, 3.933], [6.95, 2.066, 0.981], [0.82, 2.275, 1.511], [3.108, 0.196, 8.333]], "O": [[7.996, 7.938, 6.375], [7.079, 9.182, 3.039], [8.996, 3.632, 4.773], [3.083, 3.558, 5.792], [1.164, 7.952, 4.852], [9.61, 3.627, 9.615], [3.344, 0.15, 10.091], [5.31, 7.091, 5.145], [2.281, 5.149, 9.43], [3.784, 0.416, 1.718], [8.718, 5.444, 1.714], [5.027, 4.41, 7.582], [9.562, 9.172, 0.151], [0.122, 5.163, 4.017], [10.811, 6.159, 6.796], [4.72, 10.546, 7.905], [8.11, 1.002, 10.887], [10.378, 2.171, 2.768], [4.581, 3.756, 0.824], [1.309, 7.864, 8.609], [6.991, 1.893, 5.035], [2.207, 6.15, 1.37], [9.813, 8.785, 7.984], [8.588, 4.906, 7.024], [2.992, 5.957, 3.915], [6.812, 0.695, 2.164], [6.307, 4.34, 5.162], [4.862, 1.508, 3.996], [3.751, 8.024, 10.177], [3.9, 2.868, 9.358], [7.225, 7.39, 1.002], [2.213, 8.798, 2.5], [1.645, 2.633, 10.752], [2.619, 0.478, 5.205], [2.968, 5.862, 6.83], [7.242, 3.564, 10.844], [6.883, 2.436, 8.341], [1.327, 8.958, 0.025], [10.582, 7.598, 2.105], [0.527, 2.319, 5.321], [4.621, 9.472, 4.083], [6.984, 3.316, 2.434], [0.016, 6.226, 10.449], [5.753, 5.678, 10.34], [5.821, 7.883, 8.269], [7.877, 0.046, 8.206], [9.378, 2.389, 7.102], [2.372, 2.842, 2.394], [10.513, 0.748, 9.027], [0.779, 3.582, 7.783], [1.548, 10.383, 7.971], [0.076, 3.957, 1.25], [8.404, 10.743, 4.712], [6.444, 10.041, 6.009], [6.49, 9.703, 10.466], [1.05, 0.51, 1.174], [4.412, 3.848, 3.738], [5.606, 1.626, 10.681], [8.322, 6.865, 9.543], [4.842, 8.53, 1.393], [9.422, 10.601, 2.362], [0.676, 10.386, 3.74], [2.568, 1.725, 7.642], [10.398, 10.825, 6.199], [3.169, 8.715, 6.308], [5.326, 5.923, 2.405]], "Zr": [[5.797, 7.723, 10.255], [2.914, 3.799, 7.845], [10.444, 4.189, 6.138], [8.855, 1.91, 9.161], [5.591, 7.9, 3.103], [1.664, 7.293, 6.747], [6.766, 5.125, 1.197], [3.272, 9.659, 0.809], [9.7, 4.096, 2.912], [9.285, 7.092, 0.444], [5.643, 3.764, 9.474], [6.343, 0.028, 4.141], [0.476, 4.21, 10.138], [3.536, 4.804, 2.177], [7.498, 3.248, 6.43], [10.133, 0.729, 4.245], [2.048, 6.956, 10.284], [6.135, 0.283, 9.18], [4.442, 5.209, 5.414], [7.84, 10.074, 1.253], [2.986, 2.205, 4.332], [0.185, 9.627, 9.247], [8.531, 9.89, 6.584], [1.2, 6.77, 3.193], [8.963, 6.838, 7.657], [2.53, 9.571, 4.472], [5.203, 8.615, 6.571], [0.59, 1.342, 7.187], [3.526, 1.908, 0.39], [0.232, 9.704, 1.794]]}}, "structure_relaxed_by_dft": {"cubic_cell_side_angstrom": 10.893, "positions_angstrom": {"Al": [[5.997, 2.983, 3.94], [6.952, 2.079, 0.989], [0.824, 2.274, 1.5], [3.098, 0.193, 8.311]], "O": [[7.977, 7.929, 6.373], [7.083, 9.195, 3.01], [9.008, 3.577, 4.767], [3.084, 3.561, 5.799], [1.158, 7.951, 4.85], [9.594, 3.623, 9.591], [3.37, 0.149, 10.067], [5.307, 7.082, 5.134], [2.277, 5.144, 9.435], [3.809, 0.42, 1.711], [8.716, 5.437, 1.712], [5.005, 4.436, 7.6], [9.564, 9.173, 0.151], [0.104, 5.152, 4.013], [10.806, 6.169, 6.781], [4.709, 10.544, 7.874], [8.128, 1.02, 0.017], [10.392, 2.16, 2.761], [4.581, 3.759, 0.814], [1.295, 7.853, 8.625], [6.996, 1.879, 5.014], [2.181, 6.127, 1.377], [9.806, 8.775, 7.975], [8.603, 4.903, 6.988], [2.973, 5.943, 3.912], [6.813, 0.718, 2.171], [6.293, 4.314, 5.181], [4.846, 1.504, 4.018], [3.75, 8.009, 10.179], [3.908, 2.85, 9.347], [7.213, 7.366, 1.015], [2.219, 8.791, 2.498], [1.649, 2.639, 10.738], [2.619, 0.473, 5.227], [2.955, 5.859, 6.827], [7.241, 3.569, 10.842], [6.88, 2.438, 8.323], [1.337, 8.956, 0.031], [10.577, 7.605, 2.105], [0.554, 2.321, 5.31], [4.626, 9.46, 4.085], [6.98, 3.325, 2.442], [0.003, 6.221, 10.437], [5.751, 5.681, 10.33], [5.802, 7.896, 8.263], [7.861, 0.044, 8.209], [9.388, 2.369, 7.1], [2.367, 2.839, 2.392], [10.504, 0.742, 9.037], [0.774, 3.593, 7.777], [1.537, 10.374, 7.966], [0.05, 3.94, 1.234], [8.402, 10.722, 4.706], [6.444, 10.051, 6.013], [6.49, 9.714, 10.457], [1.077, 0.507, 1.153], [4.399, 3.843, 3.742], [5.617, 1.629, 10.682], [8.304, 6.873, 9.547], [4.844, 8.527, 1.395], [9.432, 10.613, 2.364], [0.686, 10.39, 3.737], [2.563, 1.729, 7.637], [10.395, 10.819, 6.197], [3.165, 8.706, 6.304], [5.312, 5.915, 2.41]], "Zr": [[5.801, 7.727, 10.25], [2.914, 3.804, 7.851], [10.462, 4.197, 6.121], [8.845, 1.894, 9.159], [5.607, 7.892, 3.093], [1.664, 7.301, 6.757], [6.756, 5.13, 1.197], [3.275, 9.662, 0.813], [9.672, 4.071, 2.901], [9.278, 7.083, 0.456], [5.64, 3.768, 9.473], [6.336, 0.032, 4.137], [0.463, 4.208, 10.119], [3.529, 4.794, 2.179], [7.531, 3.221, 6.407], [10.124, 0.73, 4.242], [2.047, 6.951, 10.297], [6.106, 0.294, 9.161], [4.44, 5.211, 5.419], [7.85, 10.102, 1.243], [2.96, 2.211, 4.351], [0.176, 9.616, 9.254], [8.521, 9.885, 6.581], [1.188, 6.76, 3.206], [8.956, 6.826, 7.652], [2.532, 9.57, 4.474], [5.204, 8.617, 6.555], [0.588, 1.339, 7.186], [3.526, 1.907, 0.379], [0.241, 9.698, 1.798]]}}, "run_times": ["melt and quench on the learned potential PET-MAD-S 1.6 (with VASP's single points, to correct its pressure), 6 runs (98 to 103 atoms): 6,072 to 8,430 s each on 4 vCPUs (AMD EPYC).", "r²SCAN+rVV10 relaxation in VASP, 6 runs (98 to 103 atoms): 296 to 1,331 s each on 16 vCPUs (AMD EPYC).", "r²SCAN response to a field in VASP, 4 runs (98 to 100 atoms): 1,031 to 3,110 s each on 16 vCPUs (AMD EPYC, Intel Xeon).", "r²SCAN+rVV10 force constants in VASP, 4 runs (98 to 100 atoms): 543 to 706 s each on 16 vCPUs (AMD EPYC).", "r²SCAN+rVV10 elastic constants in VASP, 6 runs (98 to 103 atoms): 612 to 1,087 s each on 16 vCPUs (AMD EPYC, Intel Xeon).", "HSE06 levels in VASP, 4 runs (98 to 100 atoms): 206 to 445 s each on 16 vCPUs (AMD EPYC).", "r²SCAN optical spectrum in VASP, 4 runs (98 to 100 atoms): 657 to 885 s each on 16 vCPUs (AMD EPYC, Intel Xeon)."]}